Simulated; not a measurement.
{"formula": "NaMg(SO4)F·2H2O", "space_group": "P2_1/m", "property": "refractive index and optical absorption", "method": {"name": "r²SCAN by independent particles, moved to HSE06's gap, without excitons, local fields, phonons or spin–orbit coupling", "program": "dft", "known_error": "In our tests on 54 crystals with direct gaps over 1.2 eV, it missed the refractive index measured below the gap by 3% on average, while Abbe numbers were about a quarter too high, and absorption near the edge was often only half the measured."}, "notes": ["The onsets share the error of HSE06's gap. In our tests on 19 crystals other than halides to which it gave over 6 eV, HSE06 missed the measured gap, mostly an edge of absorption, by 0.65 eV on average, and was usually too narrow.", "The remaining notes are on the crystal's structure and ground state.", "The gap in r²SCAN is typically 20 to 30% too narrow, by our tests."], "structure": {"cell": {"a": 5.687, "b": 7.201, "c": 7.171, "beta": 113.2}, "sites": [["Na", "2e", 0.37, 0.25, 0.8051], ["Mg", "2a", 0, 0, 0], ["H", "4f", 0.3006, 0.5942, 0.3748], ["H", "4f", 0.4277, 0.0708, 0.3071], ["S", "2e", 0.8518, 0.25, 0.3072], ["O", "2e", 0.1123, 0.25, 0.4599], ["O", "2e", 0.6636, 0.25, 0.4077], ["O", "4f", 0.2019, 0.5825, 0.8245], ["O", "4f", 0.33, 0.5441, 0.2595], ["F", "2e", 0.118, 0.25, 0.9823]], "relaxed_in": "r²SCAN", "starting_structure": "a measured one from the Crystallography Open Database"}, "values": {"refractive_index_at_long_wavelengths": 1.5, "electronic_permittivity": 2.26, "refractive_index_at_589_nm": 1.51, "birefringence_at_long_wavelengths": 0.008, "birefringence_at_589_nm": 0.008, "abbe_number": 91, "onset_of_direct_absorption_at_1_per_μm_eV": 8.7, "onset_above_band_gap_eV": 1.49, "onset_of_direct_absorption_at_10_per_μm_eV": 9.32, "direct_absorption_at_589_nm_per_μm": 0, "efficiency_of_an_ideal_solar_cell_0.5_μm_thick_by_direct_absorption_percent": 0.0}, "measured": ["Measured: refractive index 1.476 (uklonskovite, at 589 nm, least principal value).", "Measured: refractive index 1.5 (uklonskovite, at 589 nm, greatest principal value)."], "ground_state": {"method": "r²SCAN", "program": "dft", "energy_above_hull_meV_per_atom": 0, "magnetic_order": "none"}, "notes_on_the_results": {"notes": ["Every transition is moved up by 1.21 eV, which makes the least direct gap 7.30 eV, as in HSE06. The band gap in HSE06 is 7.20 eV, and without phonons nothing is absorbed between the two.", "The transition across r²SCAN's least direct gap, at Γ, is forbidden or nearly so: its Kane energy 2|p|²/m is under 0.01 eV. The first transition at that point whose mean Kane energy is 1 eV or more lies 1.50 eV higher.", "Direct absorption that is under 1 per μm, but can still matter in a thick piece, begins at the least direct gap of 7.30 eV.", "Some polarisation reaches 1 per μm at 8.59 eV, and at 8.84 eV all of them do, a spread of 0.25 eV. The first polarisation lies along b and the last along c, 90° apart.", "Up to 14 eV, the mean ε₂, smoothed, has a peak of 2.9 at 11.5 eV."]}, "run_times": {"this_property": ["HSE06 single point with band energies (28 atoms, 24 k-points, bands at 4 k-points): 36 s on 16 vCPUs (Intel Xeon).", "r²SCAN single point with independent-particle optics (28 atoms, 72 k-points, 71 empty bands): 5.8 min on 4 vCPUs (AMD EPYC).", "r²SCAN single point with independent-particle optics (28 atoms, 72 k-points, 1 k-point for the optics, 49 empty bands): 9 s on 16 vCPUs (AMD EPYC).", "Together these used 35 vCPU-minutes."]}}